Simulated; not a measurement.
{"series": "F on C's site in 4H-SiC, at each charge, as a scatterer of heat", "what_changes": "the charge", "about": "These values are gathered from the members' own records, and the series may have further members that aren't given here. A pair of members is compared in the methods that have both. The methods disagree on it if two put it in opposite orders, each by more than any stated margin, and it's otherwise too close to tell if one is within that margin. Signs are counted likewise. A percentage is null where the mean size is within the margin. Agreement between methods doesn't show that they're right.", "quantities": [{"quantity": "the thermal resistivity that 1e20 defects per cm³ add at 300 K, in m K/kW", "methods_and_checks": ["Each value is from VASP's force constants in that method, our T-matrix for one defect, and phono3py's Boltzmann equation, with our own sum over the three lowest branches. HSE06 and PBEsol take part of their force constants from r²SCAN, so the three aren't independent. Scattering by free carriers is left out, and for dopants that give them the measured added resistivity is typically four times r²SCAN's. For other impurities r²SCAN's is typically off by a factor of 1.6, either way. Both missed our pass mark of 1.5. Defects nearly always lower the conductivity, so the tally of signs says little here."], "members": [{"member": "a charge of +3", "note": "It's rough in r²SCAN and HSE06, for a reason that its own record gives. It's at 2b (0.3333, 0.6667, 0.4381).", "r²SCAN": 3.44, "HSE06": 3.27}, {"member": "a charge of +1", "note": "It's rough in PBEsol, for a reason that its own record gives. It's at 2b (0.3333, 0.6667, 0.4381). In r²SCAN the guest has moved 0.8 Å off the site of the C that it replaces, so it isn't a plain substitution.", "r²SCAN": 4.14, "HSE06": 4.22, "PBEsol": 5.51}, {"member": "a charge of 0", "note": "It's rough in every method, for a reason that its own record gives. It's at 2b (0.3333, 0.6667, 0.4381). In r²SCAN the guest has moved 0.8 Å off the site of the C that it replaces, so it isn't a plain substitution.", "r²SCAN": 4.67, "HSE06": 4.66, "PBEsol": 5.79}, {"member": "a charge of −1", "note": "It's at 2b (0.3333, 0.6667, 0.4381). In r²SCAN the guest has moved 0.8 Å off the site of the C that it replaces, so it isn't a plain substitution.", "r²SCAN": 4.09, "HSE06": 4.01, "PBEsol": 4.79}], "agreement": {"all methods": {"on_each_member's_sign": {"agree": 4, "disagree": 0}, "on_each_pair's_order": {"agree": 6, "disagree": 0}}, "HSE06 against r²SCAN": {"on_each_member's_sign": {"agree": 4, "disagree": 0}, "on_each_pair's_order": {"agree": 6, "disagree": 0}, "mean_difference": -0.045, "mean_absolute_difference_as_percent_of_the_mean_size": 2.1, "mean_absolute_difference_in_changes_between_members_as_percent_of_their_mean_size": 21.9}, "PBEsol against r²SCAN": {"on_each_member's_sign": {"agree": 3, "disagree": 0}, "on_each_pair's_order": {"agree": 3, "disagree": 0}, "mean_difference": 1.06, "mean_absolute_difference_as_percent_of_the_mean_size": 24.7, "mean_absolute_difference_in_changes_between_members_as_percent_of_their_mean_size": 115.5}}}, {"quantity": "the fall in the conductivity, as a mean over directions, at 300 K with 1e20 defects per cm³, in per cent", "methods_and_checks": ["Each value is from VASP's force constants in that method, our T-matrix for one defect, and phono3py's Boltzmann equation, with our own sum over the three lowest branches. HSE06 and PBEsol take part of their force constants from r²SCAN, so the three aren't independent. Scattering by free carriers is left out, and for dopants that give them the measured added resistivity is typically four times r²SCAN's. For other impurities r²SCAN's is typically off by a factor of 1.6, either way. Both missed our pass mark of 1.5. Defects nearly always lower the conductivity, so the tally of signs says little here."], "members": [{"member": "a charge of +3", "note": "It's rough in r²SCAN and HSE06, for a reason that its own record gives. It's at 2b (0.3333, 0.6667, 0.4381).", "r²SCAN": 58.7, "HSE06": 59.8}, {"member": "a charge of +1", "note": "It's rough in PBEsol, for a reason that its own record gives. It's at 2b (0.3333, 0.6667, 0.4381). In r²SCAN the guest has moved 0.8 Å off the site of the C that it replaces, so it isn't a plain substitution.", "r²SCAN": 63.0, "HSE06": 65.7, "PBEsol": 69.5}, {"member": "a charge of 0", "note": "It's rough in every method, for a reason that its own record gives. It's at 2b (0.3333, 0.6667, 0.4381). In r²SCAN the guest has moved 0.8 Å off the site of the C that it replaces, so it isn't a plain substitution.", "r²SCAN": 65.8, "HSE06": 67.9, "PBEsol": 70.6}, {"member": "a charge of −1", "note": "It's at 2b (0.3333, 0.6667, 0.4381). In r²SCAN the guest has moved 0.8 Å off the site of the C that it replaces, so it isn't a plain substitution.", "r²SCAN": 62.7, "HSE06": 64.5, "PBEsol": 66.5}], "agreement": {"margin": 1.0, "all methods": {"on_each_member's_sign": {"agree": 4, "disagree": 0}, "on_each_pair's_order": {"agree": 5, "disagree": 0, "too_close_to_tell": 1}}, "HSE06 against r²SCAN": {"on_each_member's_sign": {"agree": 4, "disagree": 0}, "on_each_pair's_order": {"agree": 5, "disagree": 0, "too_close_to_tell": 1}, "mean_difference": 1.93, "mean_absolute_difference_as_percent_of_the_mean_size": 3.1, "mean_absolute_difference_in_changes_between_members_as_percent_of_their_mean_size": 23.6}, "PBEsol against r²SCAN": {"on_each_member's_sign": {"agree": 3, "disagree": 0}, "on_each_pair's_order": {"agree": 2, "disagree": 0, "too_close_to_tell": 1}, "mean_difference": 5.03, "mean_absolute_difference_as_percent_of_the_mean_size": 7.9, "mean_absolute_difference_in_changes_between_members_as_percent_of_their_mean_size": 87.1}}}, {"quantity": "the guest's mean stiffness against being moved alone, as a change in per cent from that of the atom that it replaces", "methods_and_checks": ["Each value is from VASP's force constants in that method, our T-matrix for one defect, and phono3py's Boltzmann equation, with our own sum over the three lowest branches. HSE06 and PBEsol take part of their force constants from r²SCAN, so the three aren't independent. Scattering by free carriers is left out, and for dopants that give them the measured added resistivity is typically four times r²SCAN's. For other impurities r²SCAN's is typically off by a factor of 1.6, either way. Both missed our pass mark of 1.5."], "members": [{"member": "a charge of +3", "note": "It's rough in r²SCAN and HSE06, for a reason that its own record gives. It's at 2b (0.3333, 0.6667, 0.4381).", "r²SCAN": -86.0, "HSE06": -86.0}, {"member": "a charge of +1", "note": "It's rough in PBEsol, for a reason that its own record gives. It's at 2b (0.3333, 0.6667, 0.4381). In r²SCAN the guest has moved 0.8 Å off the site of the C that it replaces, so it isn't a plain substitution.", "r²SCAN": -71.0, "HSE06": -72.0, "PBEsol": -77.0}, {"member": "a charge of 0", "note": "It's rough in every method, for a reason that its own record gives. It's at 2b (0.3333, 0.6667, 0.4381). In r²SCAN the guest has moved 0.8 Å off the site of the C that it replaces, so it isn't a plain substitution.", "r²SCAN": -63.0, "HSE06": -64.0, "PBEsol": -73.0}, {"member": "a charge of −1", "note": "It's at 2b (0.3333, 0.6667, 0.4381). In r²SCAN the guest has moved 0.8 Å off the site of the C that it replaces, so it isn't a plain substitution.", "r²SCAN": -55.0, "HSE06": -56.0, "PBEsol": -61.0}], "agreement": {"margin": 2.0, "all methods": {"on_each_member's_sign": {"agree": 4, "disagree": 0}, "on_each_pair's_order": {"agree": 6, "disagree": 0}}, "HSE06 against r²SCAN": {"on_each_member's_sign": {"agree": 4, "disagree": 0}, "on_each_pair's_order": {"agree": 6, "disagree": 0}, "mean_difference": -0.75, "mean_absolute_difference_as_percent_of_the_mean_size": 1.1, "mean_absolute_difference_in_changes_between_members_as_percent_of_their_mean_size": 3.0}, "PBEsol against r²SCAN": {"on_each_member's_sign": {"agree": 3, "disagree": 0}, "on_each_pair's_order": {"agree": 3, "disagree": 0}, "mean_difference": -7.33, "mean_absolute_difference_as_percent_of_the_mean_size": 11.6, "mean_absolute_difference_in_changes_between_members_as_percent_of_their_mean_size": 25.0}}}]}